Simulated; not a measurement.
{"film": "amorphous In–Zn oxide (In:Zn = 5:1)", "defect": "an oxygen vacancy", "method": "Plane-wave PAW DFT in VASP 6.6.1, with the potentials In_d, Ga_d_GW, Zn, O and H, at 450 eV, in a periodic amorphous cell of about 72 metal atoms, made self-consistent at the one k-point (¼, ¼, ¼). Each run begins with a rough one in PBEsol, which in a charged cell gives a BRMIX warning, as it starts from neutral atoms. Every run is a single point at a structure that r²SCAN relaxed in our DFT code, in a cell that a learned potential had quenched. A defect's structure is a minimum from a search about one site. It needn't be the lowest there, nor its charge the stable one. The cell has one defect for about 100 O, and a uniform background cancels any charge. Its O are matched to the perfect film's by the least movement, which also names any vacant site, and a distance from the defect is from the nearest of that site and its H. r²SCAN and LAK are meta-GGAs, and HSE06 is a screened hybrid. A hyperfine coupling, as ESR or ENDOR sees it, is between the cell's one unpaired electron and a nucleus, with the atoms at rest, scalar relativity and no spin–orbit coupling. It has an isotropic (Fermi contact) part and a dipolar one, and its principal values include both. The core's polarisation is included for O, and left out for the metals. The nuclear g-factors are 5.586 for ¹H, −0.758 for ¹⁷O, 1.231 for ¹¹⁵In, 1.344 for ⁶⁹Ga and 0.350 for ⁶⁷Zn, from PySCF's table. An atom's spin is that within its own sphere, so the atoms' spins add up to less than one, and H's small sphere holds only about 37% of a neutral H atom's. The spread is the share of the atoms over which the spin lies, by the participation ratio of their spins' sizes. The pattern's standard deviation is that in field of all the ESR lines together, resolved splittings included, from the couplings of all the cell's In, Ga and H, taken as those isotopes, over all directions, at a g of 2 and in a much greater field. It isn't one line's width, and where one nucleus gives most of it, ESR may see separate lines. In, Ga and Zn count as bonded to O within 2.65, 2.35 and 2.5 Å, and to H within 2.45, 2.2 and 2.25, and H to O within 1.3. Sites with no such form, which can be most of them, give no value. Two sites that lead to one form count once, and a quantity is over those that have it in all its methods.", "film's_making": "The film is modelled by 7 cubic, periodic and stoichiometric cells of 174 atoms, with no surface and no hydrogen of their own. A learned potential cooled each from a melt, at 30 K/ps from 1,900 to 700 K, at no pressure. Most compositions were cooled more slowly, but those like this one then tend to crystallise. 1 more of this film's cells was dropped for beginning to crystallise. r²SCAN relaxed the cells to zero pressure, though a cube keeps a shear stress of about 1 GPa, and aged them: it put a vacancy (neutral, and +2) or a proton at each O, or a hydride beside each metal atom, relaxed, undid that and relaxed again, and kept any form that was over 0.04 eV lower with no O–O or metal–metal bond. A wider search can still find lower ones. A sputtered or ALD film isn't made so, and its structure may differ.", "known_errors": "Such a form is almost never the stable one, and many sites have none. Of about 2,100, 99% lay over the mean of the two neighbouring charges in HSE06, and a neutral H atom by 1.7 to 3.2 eV. In eight small radicals in r²SCAN, each element's largest principal values were on average within 3% of those of PySCF with all electrons. In another, whose spin lies in a p orbital of O, r²SCAN's isotropic part there was 50% too large, and HSE06's 4%. At a Zn with spin in its d shell, the core's term that is left out can exceed the isotropic coupling. In six defects' cells in r²SCAN, four k-points moved the largest isotropic coupling by at most 3%, though in three the gap closed, so a larger cell, which wasn't tried, might not hold the electron so. LAK's and HSE06's values are at r²SCAN's structure, and would differ at their own. No second code has repeated a film.", "lab_check": "Against the largest principal values at ten nuclei, of interstitial Zn in ZnSe, H in CaF₂, muonium in MgO and the radicals ZnH, GaO and InO, HSE06's median miss was 5%, with eight within 30%, which passes our bars of 15% and three quarters. r²SCAN's was 5%, and LAK's 6%. But the only Ga and In among them, in GaO and InO, were 46 and 68% too small in HSE06, 30 and 44% in r²SCAN, and 10 and 12% in LAK. We found no measured coupling of a vacancy, or in a film.", "summary_of": "Hyperfine couplings", "density_g/cm³": 6.63, "cells": 7, "the standard deviation of the whole ESR pattern at charge +1, in mT": {"values": 10, "how_many_of_those_are_of_a_form_that": {"is shallow in r²SCAN, and may ionise in a larger cell": 8, "is a separate and much higher structure": 1}, "mean": {"r²SCAN": 295.1, "LAK": 307.8, "HSE06": 326.0}, "standard_deviation": {"r²SCAN": 85.4, "LAK": 95.3, "HSE06": 95.1}, "least": {"r²SCAN": 177.6, "LAK": 170.8, "HSE06": 193.1}, "most": {"r²SCAN": 414.5, "LAK": 437.7, "HSE06": 463.2}}, "¹¹⁵In's isotropic coupling at the metal with the most spin at charge +1, in MHz": {"values": 10, "how_many_of_those_are_of_a_form_that": {"is shallow in r²SCAN, and may ionise in a larger cell": 8, "is a separate and much higher structure": 1}, "mean": {"r²SCAN": 2806, "LAK": 2946, "HSE06": 3107}, "standard_deviation": {"r²SCAN": 901, "LAK": 990, "HSE06": 1001}, "least": {"r²SCAN": 1308, "LAK": 1298, "HSE06": 1432}, "most": {"r²SCAN": 4020, "LAK": 4254, "HSE06": 4497}}}